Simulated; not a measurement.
{"formula": "Ba6Pd2Ga", "space_group": "Fmmm", "property": "electric field gradients and quadrupole couplings", "method": {"name": "r²SCAN+rVV10", "program": "our DFT code", "known_error": "These runs use our DFT code's usual PAW data, as the ground state did."}, "notes": ["The gradients are for atoms at rest. Vzz is the tensor's principal value of largest size. A coupling is the size of eQVzz/h, for the isotope's tabulated quadrupole moment Q (Stone, IAEA, INDC(NDS)-0833, 2021). A site's number counts its element's sites in the structure's order.", "The gradients are those of the magnetic state, whose order, uneven filling of the orbitals or slight distortion can give a site a gradient or an asymmetry that the structure's symmetry forbids. Where it makes a site's atoms differ, the largest is given. An NQR line leaves out the hyperfine field of that order, which would split it."], "caution": "Some of these results are doubtful; see the notes after them.", "values": {"sites": {"Ba1": {"Vzz_1e21_V_per_m2": -2.59, "asymmetry": 0.69, "isotope": "137Ba", "quadrupole_coupling_size_MHz": 14.8, "highest_NQR_line_MHz": 7.96}, "Ba2": {"Vzz_1e21_V_per_m2": 1.78, "asymmetry": 0.24, "isotope": "137Ba", "quadrupole_coupling_size_MHz": 10.1, "highest_NQR_line_MHz": 5.12}, "Pd": {"Vzz_1e21_V_per_m2": 2.87, "asymmetry": 0.18, "isotope": "105Pd", "quadrupole_coupling_size_MHz": 45.8, "highest_NQR_line_MHz": 13.6}, "Ga": {"Vzz_1e21_V_per_m2": -1.11, "asymmetry": 0.98, "isotope": "69Ga", "quadrupole_coupling_size_MHz": 4.57, "highest_NQR_line_MHz": 2.63}}}, "structure": {"cell": {"a": 5.607, "b": 15.296, "c": 16.854}, "sites": [["Ba", "8h", 0, 0.3756, 0], ["Ba", "16m", 0, 0.1175, 0.1717], ["Pd", "8i", 0, 0, 0.3429], ["Ga", "4a", 0, 0, 0]], "relaxed_in": "r²SCAN+rVV10", "starting_structure": "a calculated one from the Alexandria database"}, "ground_state": {"method": "r²SCAN+rVV10", "program": "our DFT code", "energy_above_hull_meV_per_atom": 51, "magnetic_order": "ferrimagnetic", "kind_of_order_is_decided_in_this_method": false}, "notes_on_the_results": {"notes": ["The gradient at Pd is what is left of large parts that cancel. In our repeats of gradients over 0.3 × 10²¹ V/m² that passed our other checks, our DFT code's and VASP's sizes differed by over a quarter at 3 of 36 sites of Pd.", "At Ba1, Ba2 and Pd, a coarser mesh of k-points may change the gradient by up to a quarter, or by 0.04 × 10²¹ V/m² where it is small.", "Where the asymmetry is near 1, Vzz's sign and axis say little.", "The remaining notes are on the crystal's structure and ground state.", "The magnetic order is undecided, since the lowest states are too close to rank with confidence. DFT often gives a metal weak moments that the real one lacks, so this one's may not be real."]}, "run_times": {"this_property": ["Our DFT code, r²SCAN+rVV10 single point with electric field gradients (9 atoms, 1,215 k-points, spin-polarised): 3.8 min on 16 vCPUs (Intel Xeon).", "Our DFT code, r²SCAN+rVV10 single point with electric field gradients on a coarser k-mesh as a check (9 atoms, 648 k-points, spin-polarised): 2.8 min on 16 vCPUs (Intel Xeon).", "Together these used 1.8 vCPU-hours."]}}